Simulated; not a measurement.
{"formula": "RbFeBP2O8(OH)", "space_group": "P2_1/c", "property": "band gap and magnetic moments under pressure", "method": {"name": "r²SCAN+U (U = 2.5 eV on Fe), from cells of slightly less and more volume with the shape and atoms relaxed, at 0 K", "program": "dft", "known_error": "In our tests of r²SCAN on nine mostly stiff crystals without moments, the gap's dE/d ln V was on average 1.0 eV from the measured one and its dE/dP 7 meV per GPa, though a soft crystal's error per GPa can be many times that, and those tests say nothing of a magnet's slopes."}, "notes": ["The remaining notes are on the crystal's structure and ground state.", "In our tests on oxides, the gap in r²SCAN with a U missed measured ones by 0.5 eV on average, and was about as often too wide as too narrow.", "r²SCAN+U can choose the wrong magnetic order, or give one to a crystal that really has none."], "structure": {"cell": {"a": 9.43, "b": 8.342, "c": 9.721, "beta": 102.06}, "sites": [["Rb", "4e", 0.1917, 0.0996, 0.065], ["Fe", "4e", 0.2076, 0.6559, 0.9328], ["H", "4e", 0.4003, 0.0777, 0.5055], ["B", "4e", 0.3342, 0.0598, 0.6943], ["P", "4e", 0.075, 0.5613, 0.2079], ["P", "4e", 0.4207, 0.7401, 0.7185], ["O", "4e", 0.0748, 0.5116, 0.8072], ["O", "4e", 0.0905, 0.6648, 0.0826], ["O", "4e", 0.1066, 0.6529, 0.3477], ["O", "4e", 0.1892, 0.0792, 0.7238], ["O", "4e", 0.3139, 0.0509, 0.5389], ["O", "4e", 0.3473, 0.6292, 0.8061], ["O", "4e", 0.3641, 0.7185, 0.5619], ["O", "4e", 0.4128, 0.2058, 0.7464], ["O", "4e", 0.41, 0.582, 0.2634]], "relaxed_in": "r²SCAN+U (U = 2.5 eV on Fe)", "starting_structure": "a calculated one from the Materials Project"}, "values": {"gap_slope_with_pressure_meV_per_GPa": null, "gap_slope_with_log_volume_eV": null, "least_direct_gap_slope_with_log_volume_eV": null, "log_moment_slope_with_log_volume": null, "hydrostatic_bulk_modulus_GPa": null}, "ground_state": {"method": "r²SCAN+U", "program": "dft", "energy_above_hull_meV_per_atom": 0, "band_gap_eV": 3.06, "magnetic_order": "antiferromagnetic"}, "notes_on_the_results": {"notes": ["Under pressure the structure rearranges, with atoms moving by up to 0.14 Å, so the numbers that follow may be far off, and don't count as results. With 2% less and more volume (steps of 0.02 in ln V), and the shape and atoms relaxed, in the same magnetic order, the pressure changes by +0.61 and −0.68 GPa, which is a bulk modulus of 32.4 GPa. Each 1% of volume changes a by 0.34%, b by 0.54% and c by 0.26%, and the angles too. The r²SCAN+U gap changes by +36 meV when squeezed and by −42 meV when stretched, so dE/d ln V is −1.95 eV and dE/dP is 60.2 meV per GPa. The gap stays direct, so the least direct gap has nearly the same slope. The integral of the spin density's size, which is 0.33 μB per atom, changes by 0.00% when squeezed and by 0.00% when stretched, so d ln m/d ln V is 0.00."]}, "run_times": {"this_property": ["r²SCAN+U relaxation in a fixed cell, 9 runs (60 atoms, 54 k-points, spin-polarised): from 2.6 min (5 steps) to 6.5 min (6 steps) on 16 vCPUs, summing to 39 min.", "r²SCAN+U single point with band energies, 3 runs (60 atoms, 54 k-points, spin-polarised): from 82 s (bands at 30 k-points) to 1.9 min (bands at 29 k-points) on 16 vCPUs (Intel Xeon), summing to 4.9 min.", "Together these used 12 vCPU-hours."]}}